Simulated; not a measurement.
{"material": "amorphous SiO₂/largely crystalline HfO₂ with an oxide layer of 50% Ge and 50% Ti", "family": "dipole layers between amorphous silica and largely crystalline hafnia", "design": {"dopant": "Ge", "codopant": "Ti", "share": 50}, "added_cations_1e14_per_cm2": {"Ge": 3.63, "Ti": 3.63}, "method": "Learned potentials made this structure. NEP89 quenched the two films, and PET-MAD relaxed them, and then, with every mass set to 25 u, melted the middle of the stack at 5000 K, held it at 3200 K for 4.5 ps, cooled it to 1400 K in 9 ps and then to 100 K, and relaxed it. r²SCAN in our DFT code at 500 eV (PAW, Γ point, dipole correction) then relaxed it for up to 12 steps, towards 0.12 eV/Å. Atoms tagged 0 stayed where the potentials put them, and those tagged 2 moved as one body. The undoped stacks' and crystalline oxides' values were calculated beforehand in our DFT code, with the same PAW files. A threshold shift is the vacuum step of a blank, which is the same stack with a layer of HfO₂, less this stack's.", "check_against_measurements": {"summary": "This method missed its check against measured shifts twice. At first, against the stack with no layer, only three of La, Al, Y, Mg and Sc had the right sign, where four were asked. The blank was brought in after that, and Ti, Ta, Sr and three lanthanides were tried, the last with Y standing in for them in the melt. Differences between layers were then 0.32 V off (root mean square), where 0.25 was allowed and predicting no change gives 0.44. Against the blank, ten of the 11 shifts were too negative, and two of the three measured as positive weren't reproduced. The most negative shift was about twice the largest reported for it, and for the four new elements with negative measured shifts, differences were no better than predicting none. So the check supports a large change's direction, and not its size. Most measured doses are unknown, and two values are inferred from abstracts. The other elements, and the gap, thickness and energy, are unchecked.", "properties": {"threshold shift": {"bar": "missed, with differences between layers 0.32 V off, where 0.25 was allowed and predicting no change gives 0.44, and two of three measured positive shifts not reproduced", "least_change_taken_as_resolved": "0.75 V"}}}, "limits": "There is no silicon channel, gate metal or fixed charge, and the layer was put at the interface by hand. The potentials have no explicit long-range electrostatics. PET-MAD's energies favour large dipoles more than r²SCAN's do, so it probably exaggerates differences between layers. The slab's free faces can set its gap. The melt's height is fixed by an assumed volume for each oxide, which the added thickness mostly repeats.", "zero_of_the_shifts": "The blank only adds HfO₂ to HfO₂, which should shift nothing, yet its vacuum step lies 0.26 ± 0.05 V from that of the stack with no layer, for an unknown cause. So the zero of these shifts is unsure by about that much, and those from the blank were mostly more negative than the measured ones. This layer's mean shift is negative from the blank and positive from the stack with no layer, so the calculation doesn't show which way it moves a threshold.", "cells": 124, "threshold_shift_V": {"mean": -0.12, "standard_error": 0.07}, "added_thickness_angstrom": {"mean": 2.604, "standard_error": 0.021}, "slab_gap_r2SCAN_plus_HSE06_opening_eV": {"mean": 4.227, "standard_error": 0.057}, "energy_per_cation_from_crystalline_oxide_eV": {"mean": 0.274, "standard_error": 0.031}, "single_cells_shifts_V": [0.51, 0.07, -0.74, -2.16, -0.45, -1.14, 0.63, -0.84, -1.8, -0.05, 0.87, -0.26, 0.23, -0.63, 0.52, -0.71, -0.12, 0.31, 0.06, -0.81, 0.41, -0.81, 0.74, 0.34, 0.42, -0.52, -0.33, 0.11, 1.23, 0.76, -0.91, -0.6, 0.57, 0.33, -0.93, 0.36, 0.07, 0.88, -1.16, -0.02, 0.68, 0.14, -0.4, -2.16, 1.54, 0.09, 0.9, -1.16, 0.35, -0.51, -0.43, 0.0, 0.31, 1.12, -0.01, 0.22, -0.83, 0.07, 0.34, -2.64, -0.1, 0.35, -0.38, -0.89, 0.4, -0.37, -1.54, -0.51, 0.14, 0.26, 0.32, -0.66, -0.85, -0.54, 0.27, -0.01, -0.23, -0.02, 0.52, -0.2, -0.73, -1.27, -0.39, 0.52, 0.96, -1.12, -0.33, 1.33, 0.0, 1.22, 0.61, -0.23, -1.12, -0.36, -0.82, -1.12, -0.46, -1.01, 0.55, -0.84, 2.19, -0.38, 0.58, -0.26, 0.7, -1.07, 0.24, -0.94, 0.36, 0.64, 0.66, -0.04, -0.47, 0.01, 0.8, -0.05, -0.53, 0.67, 0.68, -1.53, 0.02, 0.32, -0.16, -0.72], "report": "Means over 124 cells, each ± its standard error. Learned potentials melted, quenched and relaxed them, and r²SCAN relaxed their middles further.\nLeft out: 2 because the gap was under 0.2 eV; 2 because an atom of the melt reached an outer face.\nThreshold shift from the blank: −0.12 ± 0.07 V. Single cells scatter by 0.78 V, with quartiles of −0.64, −0.02 and +0.37 V.\nThat is a dipole of −0.04 ± 0.03 D for each added cation, counted positive where the hafnia's side is positive.\nFrom the stack with no layer, the shift would be +0.13 ± 0.08 V. The check against measurements didn't settle which zero is better. The two zeros give opposite signs here.\nFormal ionic charges on the same atoms, with no electronic screening, would give −0.86 ± 0.31 V from the blank.\nIn 4 of the cells, HSE06 at fixed atoms moves the shift by −0.06 ± 0.02 V. That isn't included.\nNo measured shift was compared for Ge.\nMeasured with Ti alone, in other stacks: about +0.25 V for 1 nm of its oxide (Maeng et al., Applied Physics Letters 96, 082905, 2010).\nGe: effective coordination number 4.1, with Ge–O bonds of 1.77 Å. Of its oxygens, 28% also bind Si and 52% Hf. Its depths have a standard deviation of 2.0 Å.\nTi: effective coordination number 4.2, with Ti–O bonds of 1.86 Å. Of its oxygens, 28% also bind Si and 56% Hf. Its depths have a standard deviation of 1.8 Å.\nAgainst the stack with no layer, Si–O–Si bridges change by −1.6 ± 0.2 a cell, and oxygens on just one Si by +3.3 ± 0.3. Against the blank, whose HfO₂ itself opens about two bridges, they change by +0.4 ± 0.2 and −0.7 ± 0.4.\nThickness added to the stack with no layer: +2.60 ± 0.02 Å. The melt was held 2.45 Å taller, by an assumed 33.8 Å³ for each added cation with its oxygen, so this thickness mostly repeats an input.\nGap of the whole slab: 4.23 ± 0.06 eV, against 5.09 in the blank. It is r²SCAN's mean of 3.01 eV, plus the 1.22 eV that HSE06 adds in 4 of the cells.\nIn r²SCAN the highest filled state lies 95% on O, with 41% in the two unmelted outer layers. In r²SCAN the lowest empty state lies 73% on Ti, 22% on O, with 1% in the two unmelted outer layers. A state's shares are as our DFT code divides it among the atoms, and another division would give other shares.\nEnergy to take in a cation from GeO₂ (space group 136, relaxed in r²SCAN in VASP) and TiO₂ (space group 136, relaxed in r²SCAN in VASP): +0.27 ± 0.03 eV. It includes what the fast quench leaves in the glass.\nr²SCAN's root mean square force on the melted atoms was 0.17 eV/Å before it relaxed them. The largest force left in a cell has a median of 0.10 eV/Å, and is at most 1.61.", "run_times": ["melt and quench of 2 cells with the learned potential PET-MAD, 64 runs (168 atoms): 2,103 to 5,665 s each on 4 vCPUs (AMD EPYC, Intel Xeon).", "r²SCAN relaxation in our DFT code, 126 runs (168 atoms): 106 to 608 s each on 16 vCPUs (AMD EPYC, Intel Xeon).", "HSE06 single point in our DFT code, 4 runs (168 atoms): 455 to 755 s each on 16 vCPUs (AMD EPYC)."]}